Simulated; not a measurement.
{"material": "amorphous Hf₀.₆Ti₀.₄O₁.₄₅N₀.₃₆ on GaN", "family": "amorphous insulators on GaN and silicon carbide", "design": {"channel": "GaN", "host": "Hf", "guest": "Ti", "share": 0.4, "nitrogen": 0.2}, "what": "one periodic stack of amorphous Hf₀.₆Ti₀.₄O₁.₄₅N₀.₃₆ and GaN(0001), with two interfaces", "formula": "Ga120Hf24Ti16H18N136O65", "method": "Quenched from the melt with the learned potential PET-MAD, and partly relaxed in r²SCAN with the channel's inner planes held. The barriers use this stack's line-up, HSE06 edges for the channel, and dielectric-dependent PBE0 edges for the vibrating glass. The channel is two mirrored halves, whose backs are capped with hydrogen and face each other across a gap.", "check_against_measurements": {"summary": "Barriers for holes were compared with 18 photoemission values from three groups, mostly of simple oxides on GaN. A change of insulator within one group's values was 0.63 eV off, against 1.03 eV for predicting no change, but among the metal oxides alone it was hardly better than predicting no change. Barriers for electrons failed the same check (1.6 eV off, no better than no change), and oxynitrides, the interface's own dipole and the other properties are unchecked.", "properties": {"barrier for holes": {"bar": "missed, with an error in a change of 0.63 eV, where 0.5 was allowed and predicting no change gives 1.03", "least_change_taken_as_resolved": "0.65 eV"}}, "failed": {"barrier for electrons": "an error in a change of 1.63 eV, against a bar of 0.50 and 1.60 for predicting no change"}}, "known_limit": "Against 12 measured cases on GaN and SiC, ten of this method's conduction edges were within about 0.8 eV, as often high as low. MgO's was about 3 eV too low, and that of an oxide of Al and Ti 1.5 eV too high. So a change in the barrier for electrons between insulators was no better than predicting none.", "caveats": ["By our own rule, a cell is partly crystallised if its cations' strongest Bragg peak is over half a perfect crystal's. Glassy ones have 0.15 to 0.4 of it, and some lie between.", "The hybrid's gaps of these glasses can miss those of real films by about 2 eV either way. Silica's is 9.9 eV against a measured 8.9 (Afanas'ev and Stesmans, 2000), and MgO's barriers on GaN are 2.3 eV for holes and 0.1 for electrons, against a measured 1.2 and 2.8 (Supardan and colleagues, 2019)."], "against_photoemission": "This very pair wasn't compared. In the check's HfO₂ on GaN, the barrier for holes is 0.31 eV above the median of 2 series of measurements (whose values span 1.3 eV). Nitrogen moves the valence edge, and this design may miss by another amount.", "quench_ps": 13.8, "partly_crystallised": false, "strongest_bragg_peak_of_the_cations": 0.398, "barriers_ev": {"electrons": 0.83, "holes": 0.043}, "r2scan_gap_at_one_k_point_ev": 1.922, "largest_force_left_ev_angstrom": 0.076, "structure_from_learned_potential": {"lattice_angstrom": [[9.567, 5.524, 0.0], [-9.567, 5.524, 0.0], [0.0, 0.0, 46.116]], "sites_fractional": [["Ga", 0.9907, 0.4994, 0.6054], ["Ga", 0.1587, 0.8336, 0.6086], ["Ga", 0.9951, 0.0014, 0.6097], ["Ga", 0.156, 0.3326, 0.6083], ["Ga", 0.3237, 0.6627, 0.6094], ["Ga", 0.3253, 0.1658, 0.6073], ["Ga", 0.4886, 0.5011, 0.6082], ["Ga", 0.6639, 0.8352, 0.6004], ["Ga", 0.4958, 0.0047, 0.6093], ["Ga", 0.6574, 0.3346, 0.609], ["Ga", 0.831, 0.6684, 0.6067], ["Ga", 0.8246, 0.1684, 0.6107], ["N", 0.1627, 0.6688, 0.5944], ["N", 0.3295, 0.9995, 0.5945], ["N", 0.1613, 0.1688, 0.5943], ["N", 0.3241, 0.4991, 0.5943], ["N", 0.4931, 0.8334, 0.5966], ["N", 0.4915, 0.3358, 0.5946], ["N", 0.6593, 0.6657, 0.5937], ["N", 0.829, 0.0036, 0.5944], ["N", 0.6609, 0.1693, 0.5951], ["N", 0.8232, 0.4978, 0.5936], ["N", 0.9936, 0.8359, 0.5938], ["N", 0.989, 0.3299, 0.5939], ["Ga", 0.1664, 0.6676, 0.5521], ["Ga", 0.3328, 1.0, 0.5522], ["Ga", 0.1662, 0.1671, 0.5522], ["Ga", 0.3319, 0.4994, 0.5521], ["Ga", 0.4968, 0.8334, 0.5517], ["Ga", 0.499, 0.3334, 0.5522], ["Ga", 0.6659, 0.6647, 0.551], ["Ga", 0.8356, 0.003, 0.5516], ["Ga", 0.6669, 0.1676, 0.5526], ["Ga", 0.8316, 0.499, 0.5516], ["Ga", 0.9997, 0.8342, 0.552], ["Ga", 0.9987, 0.3324, 0.552], ["N", 0.0, 0.5, 0.5382], ["N", 0.1667, 0.8333, 0.5382], ["N", 0.0, 0.0, 0.5382], ["N", 0.1667, 0.3333, 0.5382], ["N", 0.3333, 0.6667, 0.5382], ["N", 0.3333, 0.1667, 0.5382], ["N", 0.5, 0.5, 0.5382], ["N", 0.6667, 0.8333, 0.5382], ["N", 0.5, 0.0, 0.5382], ["N", 0.6667, 0.3333, 0.5382], ["N", 0.8333, 0.6667, 0.5382], ["N", 0.8333, 0.1667, 0.5382], ["Ga", 0.0, 0.5, 0.4958], ["Ga", 0.1667, 0.8333, 0.4958], ["Ga", 0.0, 0.0, 0.4958], ["Ga", 0.1667, 0.3333, 0.4958], ["Ga", 0.3333, 0.6667, 0.4958], ["Ga", 0.3333, 0.1667, 0.4958], ["Ga", 0.5, 0.5, 0.4958], ["Ga", 0.6667, 0.8333, 0.4958], ["Ga", 0.5, 0.0, 0.4958], ["Ga", 0.6667, 0.3333, 0.4958], ["Ga", 0.8333, 0.6667, 0.4958], ["Ga", 0.8333, 0.1667, 0.4958], ["N", 0.1667, 0.6667, 0.4819], ["N", 0.3333, 1.0, 0.4819], ["N", 0.1667, 0.1667, 0.4819], ["N", 0.3333, 0.5, 0.4819], ["N", 0.5, 0.8333, 0.4819], ["N", 0.5, 0.3333, 0.4819], ["N", 0.6667, 0.6667, 0.4819], ["N", 0.8333, 1.0, 0.4819], ["N", 0.6667, 0.1667, 0.4819], ["N", 0.8333, 0.5, 0.4819], ["N", 0.0, 0.8333, 0.4819], ["N", 1.0, 0.3333, 0.4819], ["Ga", 0.1667, 0.6667, 0.4395], ["Ga", 0.3333, 1.0, 0.4395], ["Ga", 0.1667, 0.1667, 0.4395], ["Ga", 0.3333, 0.5, 0.4395], ["Ga", 0.5, 0.8333, 0.4395], ["Ga", 0.5, 0.3333, 0.4395], ["Ga", 0.6667, 0.6667, 0.4395], ["Ga", 0.8333, 1.0, 0.4395], ["Ga", 0.6667, 0.1667, 0.4395], ["Ga", 0.8333, 0.5, 0.4395], ["Ga", 0.0, 0.8333, 0.4395], ["Ga", 1.0, 0.3333, 0.4395], ["N", 0.0, 0.5, 0.4256], ["N", 0.1667, 0.8333, 0.4256], ["N", 0.0, 0.0, 0.4256], ["N", 0.1667, 0.3333, 0.4256], ["N", 0.3333, 0.6667, 0.4256], ["N", 0.3333, 0.1667, 0.4256], ["N", 0.5, 0.5, 0.4256], ["N", 0.6667, 0.8333, 0.4256], ["N", 0.5, 0.0, 0.4256], ["N", 0.6667, 0.3333, 0.4256], ["N", 0.8333, 0.6667, 0.4256], ["N", 0.8333, 0.1667, 0.4256], ["Ga", 0.0, 0.5, 0.3831], ["Ga", 0.1667, 0.8333, 0.3831], ["Ga", 0.0, 0.0, 0.3831], ["Ga", 0.1667, 0.3333, 0.3831], ["Ga", 0.3333, 0.6667, 0.3831], ["Ga", 0.3333, 0.1667, 0.3831], ["Ga", 0.5, 0.5, 0.3831], ["Ga", 0.6667, 0.8333, 0.3831], ["Ga", 0.5, 0.0, 0.3831], ["Ga", 0.6667, 0.3333, 0.3831], ["Ga", 0.8333, 0.6667, 0.3831], ["Ga", 0.8333, 0.1667, 0.3831], ["N", 0.1667, 0.6667, 0.3693], ["N", 0.3333, 1.0, 0.3693], ["N", 0.1667, 0.1667, 0.3693], ["N", 0.3333, 0.5, 0.3693], ["N", 0.5, 0.8333, 0.3693], ["N", 0.5, 0.3333, 0.3693], ["N", 0.6667, 0.6667, 0.3693], ["N", 0.8333, 1.0, 0.3693], ["N", 0.6667, 0.1667, 0.3693], ["N", 0.8333, 0.5, 0.3693], ["N", 0.0, 0.8333, 0.3693], ["N", 1.0, 0.3333, 0.3693], ["H", 0.3333, 1.0, 0.3471], ["H", 0.1667, 0.1667, 0.3471], ["H", 0.3333, 0.5, 0.3471], ["H", 0.5, 0.8333, 0.3471], ["H", 0.6667, 0.6667, 0.3471], ["H", 0.6667, 0.1667, 0.3471], ["H", 0.8333, 0.5, 0.3471], ["H", 0.0, 0.8333, 0.3471], ["H", 1.0, 0.3333, 0.3471], ["Ga", 0.9987, 0.4965, 0.9985], ["Ga", 0.1644, 0.8269, 0.9987], ["Ga", 0.0031, 0.0007, 0.0006], ["Ga", 0.1715, 0.3296, 0.0003], ["Ga", 0.3332, 0.6641, 0.9996], ["Ga", 0.3381, 0.1666, 0.0002], ["Ga", 0.5069, 0.5019, 0.0018], ["Ga", 0.6666, 0.8313, 0.0032], ["Ga", 0.4994, 0.9955, 0.9991], ["Ga", 0.6676, 0.3296, 0.9989], ["Ga", 0.8344, 0.6663, 0.0022], ["Ga", 0.8334, 0.1628, 0.9996], ["N", 0.165, 0.6609, 0.0133], ["N", 0.3323, 0.9953, 0.0125], ["N", 0.172, 0.1656, 0.0149], ["N", 0.3361, 0.4999, 0.014], ["N", 0.4974, 0.8305, 0.0142], ["N", 0.5035, 0.3324, 0.0138], ["N", 0.6704, 0.6675, 0.016], ["N", 0.8358, 0.9998, 0.0144], ["N", 0.6655, 0.1618, 0.0136], ["N", 0.833, 0.4967, 0.0135], ["N", 0.0033, 0.8332, 0.0139], ["N", 0.0021, 0.331, 0.0123], ["Ga", 0.1664, 0.6658, 0.0558], ["Ga", 0.3332, 0.9992, 0.0557], ["Ga", 0.1676, 0.1667, 0.0566], ["Ga", 0.3335, 0.5001, 0.0562], ["Ga", 0.499, 0.833, 0.0565], ["Ga", 0.5006, 0.333, 0.0563], ["Ga", 0.6673, 0.6667, 0.0575], ["Ga", 0.8343, 0.0008, 0.0566], ["Ga", 0.6664, 0.166, 0.0559], ["Ga", 0.8333, 0.499, 0.0561], ["Ga", 0.0012, 0.8338, 0.0563], ["Ga", 0.0004, 0.3334, 0.0556], ["N", 0.0, 0.5, 0.0702], ["N", 0.1667, 0.8333, 0.0702], ["N", 0.0, 0.0, 0.0702], ["N", 0.1667, 0.3333, 0.0702], ["N", 0.3333, 0.6667, 0.0702], ["N", 0.3333, 0.1667, 0.0702], ["N", 0.5, 0.5, 0.0702], ["N", 0.6667, 0.8333, 0.0702], ["N", 0.5, 0.0, 0.0702], ["N", 0.6667, 0.3333, 0.0702], ["N", 0.8333, 0.6667, 0.0702], ["N", 0.8333, 0.1667, 0.0702], ["Ga", 0.0, 0.5, 0.1126], ["Ga", 0.1667, 0.8333, 0.1126], ["Ga", 0.0, 0.0, 0.1126], ["Ga", 0.1667, 0.3333, 0.1126], ["Ga", 0.3333, 0.6667, 0.1126], ["Ga", 0.3333, 0.1667, 0.1126], ["Ga", 0.5, 0.5, 0.1126], ["Ga", 0.6667, 0.8333, 0.1126], ["Ga", 0.5, 0.0, 0.1126], ["Ga", 0.6667, 0.3333, 0.1126], ["Ga", 0.8333, 0.6667, 0.1126], ["Ga", 0.8333, 0.1667, 0.1126], ["N", 0.1667, 0.6667, 0.1265], ["N", 0.3333, 1.0, 0.1265], ["N", 0.1667, 0.1667, 0.1265], ["N", 0.3333, 0.5, 0.1265], ["N", 0.5, 0.8333, 0.1265], ["N", 0.5, 0.3333, 0.1265], ["N", 0.6667, 0.6667, 0.1265], ["N", 0.8333, 1.0, 0.1265], ["N", 0.6667, 0.1667, 0.1265], ["N", 0.8333, 0.5, 0.1265], ["N", 0.0, 0.8333, 0.1265], ["N", 1.0, 0.3333, 0.1265], ["Ga", 0.1667, 0.6667, 0.169], ["Ga", 0.3333, 1.0, 0.169], ["Ga", 0.1667, 0.1667, 0.169], ["Ga", 0.3333, 0.5, 0.169], ["Ga", 0.5, 0.8333, 0.169], ["Ga", 0.5, 0.3333, 0.169], ["Ga", 0.6667, 0.6667, 0.169], ["Ga", 0.8333, 1.0, 0.169], ["Ga", 0.6667, 0.1667, 0.169], ["Ga", 0.8333, 0.5, 0.169], ["Ga", 0.0, 0.8333, 0.169], ["Ga", 1.0, 0.3333, 0.169], ["N", 0.0, 0.5, 0.1828], ["N", 0.1667, 0.8333, 0.1828], ["N", 0.0, 0.0, 0.1828], ["N", 0.1667, 0.3333, 0.1828], ["N", 0.3333, 0.6667, 0.1828], ["N", 0.3333, 0.1667, 0.1828], ["N", 0.5, 0.5, 0.1828], ["N", 0.6667, 0.8333, 0.1828], ["N", 0.5, 0.0, 0.1828], ["N", 0.6667, 0.3333, 0.1828], ["N", 0.8333, 0.6667, 0.1828], ["N", 0.8333, 0.1667, 0.1828], ["Ga", 0.0, 0.5, 0.2253], ["Ga", 0.1667, 0.8333, 0.2253], ["Ga", 0.0, 0.0, 0.2253], ["Ga", 0.1667, 0.3333, 0.2253], ["Ga", 0.3333, 0.6667, 0.2253], ["Ga", 0.3333, 0.1667, 0.2253], ["Ga", 0.5, 0.5, 0.2253], ["Ga", 0.6667, 0.8333, 0.2253], ["Ga", 0.5, 0.0, 0.2253], ["Ga", 0.6667, 0.3333, 0.2253], ["Ga", 0.8333, 0.6667, 0.2253], ["Ga", 0.8333, 0.1667, 0.2253], ["N", 0.1667, 0.6667, 0.2392], ["N", 0.3333, 1.0, 0.2392], ["N", 0.1667, 0.1667, 0.2392], ["N", 0.3333, 0.5, 0.2392], ["N", 0.5, 0.8333, 0.2392], ["N", 0.5, 0.3333, 0.2392], ["N", 0.6667, 0.6667, 0.2392], ["N", 0.8333, 1.0, 0.2392], ["N", 0.6667, 0.1667, 0.2392], ["N", 0.8333, 0.5, 0.2392], ["N", 0.0, 0.8333, 0.2392], ["N", 1.0, 0.3333, 0.2392], ["H", 0.3333, 1.0, 0.2613], ["H", 0.1667, 0.1667, 0.2613], ["H", 0.3333, 0.5, 0.2613], ["H", 0.5, 0.8333, 0.2613], ["H", 0.6667, 0.6667, 0.2613], ["H", 0.6667, 0.1667, 0.2613], ["H", 0.8333, 0.5, 0.2613], ["H", 0.0, 0.8333, 0.2613], ["H", 1.0, 0.3333, 0.2613], ["Hf", 0.1575, 0.3755, 0.8885], ["Ti", 0.1268, 0.9893, 0.7652], ["N", 0.408, 0.2764, 0.8199], ["N", 0.6335, 0.6785, 0.6922], ["Hf", 0.5196, 0.1878, 0.9292], ["Ti", 0.4775, 0.7762, 0.7648], ["O", 0.9754, 0.3081, 0.9102], ["N", 0.5136, 0.3995, 0.7514], ["O", 0.5332, 0.5362, 0.9627], ["Hf", 0.6286, 0.3323, 0.7245], ["N", 0.2799, 0.3162, 0.9079], ["Ti", 0.7178, 0.5143, 0.8874], ["O", 0.2691, 0.1366, 0.7487], ["N", 0.8215, 0.6933, 0.9069], ["N", 0.8037, 0.1443, 0.6518], ["O", 0.325, 0.0042, 0.695], ["O", 0.9875, 0.7131, 0.7965], ["O", 0.4915, 0.975, 0.9577], ["Ti", 0.7049, 0.8893, 0.8191], ["O", 0.6586, 0.2659, 0.7618], ["Hf", 0.9674, 0.6678, 0.7196], ["O", 0.9566, 0.819, 0.8529], ["O", 0.5329, 0.8707, 0.8036], ["O", 0.6628, 0.3047, 0.9594], ["O", 0.7465, 0.7641, 0.8032], ["N", 0.1449, 0.6559, 0.6981], ["O", 0.7789, 0.4986, 0.7035], ["O", 0.3204, 0.1404, 0.6479], ["O", 0.1125, 0.2829, 0.8028], ["Hf", 0.313, 0.8109, 0.9301], ["O", 0.1343, 0.8322, 0.7444], ["O", 0.8068, 0.5228, 0.8556], ["O", 0.9897, 0.509, 0.6452], ["N", 0.3003, 0.6927, 0.7482], ["Hf", 0.3235, 0.8313, 0.7123], ["O", 0.4468, 0.5949, 0.7851], ["N", 0.2644, 0.1065, 0.8592], ["O", 0.1363, 0.7437, 0.9045], ["O", 0.1532, 0.789, 0.959], ["Ti", 0.4558, 0.6386, 0.6798], ["O", 0.7742, 0.9, 0.916], ["O", 0.8128, 0.6901, 0.7433], ["Hf", 0.5303, 0.7141, 0.8786], ["O", 0.8321, 0.4614, 0.9123], ["O", 0.5496, 0.3244, 0.8968], ["Hf", 0.1871, 0.141, 0.9368], ["O", 0.3095, 0.8927, 0.853], ["O", 0.4962, 0.8442, 0.9079], ["O", 0.8006, 0.0126, 0.6994], ["O", 0.1551, 0.3301, 0.7473], ["Ti", 0.4659, 0.1558, 0.6697], ["Hf", 0.9006, 0.9133, 0.8807], ["Hf", 0.1407, 0.7012, 0.7791], ["O", 0.1583, 0.1711, 0.697], ["O", 0.8379, 0.6824, 0.9619], ["Hf", 0.1332, 0.9811, 0.6726], ["O", 0.3293, 0.6566, 0.9585], ["O", 0.0358, 0.3733, 0.6957], ["O", 0.8072, 0.0625, 0.8017], ["O", 0.4726, 0.3091, 0.6964], ["Ti", 0.851, 0.3193, 0.9332], ["N", 0.7063, 0.8627, 0.858], ["O", 0.8159, 0.1573, 0.9592], ["Hf", 0.6661, 0.9834, 0.9349], ["O", 0.9682, 0.837, 0.6999], ["N", 0.6796, 0.4962, 0.7999], ["Ti", 0.3323, 0.0712, 0.8229], ["O", 0.9673, 0.4865, 0.9578], ["O", 0.977, 0.0172, 0.7557], ["O", 0.5257, 0.956, 0.7503], ["O", 0.6119, 0.3303, 0.6487], ["O", 0.2964, 0.8815, 0.7971], ["N", 0.2498, 0.3691, 0.8503], ["Hf", 0.2853, 0.4911, 0.8138], ["Hf", 0.6551, 0.0965, 0.7793], ["O", 0.2829, 0.5652, 0.9033], ["Ti", 0.7124, 0.7184, 0.938], ["Hf", 0.4068, 0.3278, 0.8656], ["Hf", 0.3627, 0.5045, 0.9393], ["O", 0.0035, 0.1038, 0.8589], ["O", 0.1244, 0.3445, 0.6476], ["Hf", 0.31, 0.3039, 0.7247], ["O", 0.8045, 0.6452, 0.6454], ["N", 0.1978, 0.6135, 0.812], ["Hf", 0.656, 0.5222, 0.6691], ["O", 0.6789, 0.1588, 0.915], ["O", 0.332, 0.5042, 0.7056], ["Ti", 0.3422, 0.7909, 0.8268], ["O", 0.5484, 0.6279, 0.9161], ["O", 0.0078, 0.5439, 0.749], ["N", 0.1603, 0.04, 0.8043], ["O", 0.3089, 0.6313, 0.6497], ["Ti", 0.6691, 0.0516, 0.678], ["O", 0.5353, 0.1371, 0.8068], ["O", 0.5148, 0.0326, 0.6502], ["Ti", 0.9889, 0.1807, 0.771], ["Hf", 0.8414, 0.6646, 0.8242], ["Ti", 0.5487, 0.3199, 0.7905], ["Hf", 0.7848, 0.8315, 0.7163], ["Ti", 0.1225, 0.5149, 0.6658], ["O", 0.2122, 0.3303, 0.9611], ["Hf", 0.1452, 0.4968, 0.7292], ["O", 0.4775, 0.821, 0.6909], ["O", 0.3574, 0.171, 0.959], ["O", 0.6311, 0.779, 0.7483], ["Ti", 0.2144, 0.943, 0.8844], ["O", 0.566, 0.5379, 0.8668], ["O", 0.4906, 0.5264, 0.6486], ["Hf", 0.9647, 0.6517, 0.9321], ["O", 0.084, 0.9867, 0.9052], ["O", 0.859, 0.2083, 0.7575], ["N", 0.009, 0.0326, 0.6493], ["O", 0.1426, 0.8474, 0.6472], ["Hf", 0.9942, 0.1765, 0.6736], ["O", 0.6669, 0.8365, 0.9633], ["O", 0.6204, 0.1716, 0.6983], ["N", 0.3448, 0.0068, 0.9125], ["Hf", 0.6327, 0.6005, 0.7693], ["O", 0.0302, 0.0323, 0.962], ["O", 0.4067, 0.6681, 0.844], ["Ti", 0.144, 0.1677, 0.8328]]}, "structure_after_r2scan": {"lattice_angstrom": [[9.567, 5.524, 0.0], [-9.567, 5.524, 0.0], [0.0, 0.0, 46.116]], "sites_fractional": [["Ga", 0.9942, 0.5001, 0.6061], ["Ga", 0.162, 0.8347, 0.6089], ["Ga", 0.9985, 0.0024, 0.6103], ["Ga", 0.1596, 0.3334, 0.6086], ["Ga", 0.3264, 0.6631, 0.6097], ["Ga", 0.3287, 0.1666, 0.6077], ["Ga", 0.4921, 0.5015, 0.6087], ["Ga", 0.6665, 0.8353, 0.6013], ["Ga", 0.4991, 0.006, 0.6098], ["Ga", 0.6608, 0.3353, 0.6092], ["Ga", 0.8342, 0.6691, 0.6069], ["Ga", 0.8284, 0.1695, 0.6108], ["N", 0.1654, 0.6693, 0.5945], ["N", 0.3328, 0.0006, 0.5946], ["N", 0.1648, 0.1698, 0.5944], ["N", 0.3278, 0.5001, 0.5944], ["N", 0.4959, 0.8344, 0.5966], ["N", 0.4947, 0.3364, 0.5947], ["N", 0.6622, 0.6662, 0.5939], ["N", 0.8317, 0.0039, 0.5945], ["N", 0.6638, 0.17, 0.595], ["N", 0.8269, 0.4985, 0.5937], ["N", 0.9968, 0.8366, 0.5939], ["N", 0.9928, 0.3315, 0.5939], ["Ga", 0.1667, 0.6676, 0.5524], ["Ga", 0.3332, 0.0, 0.5525], ["Ga", 0.1667, 0.1674, 0.5525], ["Ga", 0.3322, 0.4993, 0.5524], ["Ga", 0.4973, 0.8336, 0.5521], ["Ga", 0.4993, 0.3335, 0.5524], ["Ga", 0.6662, 0.6648, 0.5513], ["Ga", 0.8359, 0.0029, 0.5519], ["Ga", 0.667, 0.1677, 0.5528], ["Ga", 0.8321, 0.499, 0.5519], ["Ga", 0.0001, 0.8345, 0.5522], ["Ga", 0.999, 0.3326, 0.5522], ["N", 0.0, 0.5, 0.5382], ["N", 0.1667, 0.8333, 0.5382], ["N", 0.0, 0.0, 0.5382], ["N", 0.1667, 0.3333, 0.5382], ["N", 0.3333, 0.6667, 0.5382], ["N", 0.3333, 0.1667, 0.5382], ["N", 0.5, 0.5, 0.5382], ["N", 0.6667, 0.8333, 0.5382], ["N", 0.5, 0.0, 0.5382], ["N", 0.6667, 0.3333, 0.5382], ["N", 0.8333, 0.6667, 0.5382], ["N", 0.8333, 0.1667, 0.5382], ["Ga", 0.0, 0.5, 0.4958], ["Ga", 0.1667, 0.8333, 0.4958], ["Ga", 0.0, 0.0, 0.4958], ["Ga", 0.1667, 0.3333, 0.4958], ["Ga", 0.3333, 0.6667, 0.4958], ["Ga", 0.3333, 0.1667, 0.4958], ["Ga", 0.5, 0.5, 0.4958], ["Ga", 0.6667, 0.8333, 0.4958], ["Ga", 0.5, 0.0, 0.4958], ["Ga", 0.6667, 0.3333, 0.4958], ["Ga", 0.8333, 0.6667, 0.4958], ["Ga", 0.8333, 0.1667, 0.4958], ["N", 0.1667, 0.6667, 0.4819], ["N", 0.3333, 1.0, 0.4819], ["N", 0.1667, 0.1667, 0.4819], ["N", 0.3333, 0.5, 0.4819], ["N", 0.5, 0.8333, 0.4819], ["N", 0.5, 0.3333, 0.4819], ["N", 0.6667, 0.6667, 0.4819], ["N", 0.8333, 1.0, 0.4819], ["N", 0.6667, 0.1667, 0.4819], ["N", 0.8333, 0.5, 0.4819], ["N", 0.0, 0.8333, 0.4819], ["N", 1.0, 0.3333, 0.4819], ["Ga", 0.1667, 0.6667, 0.4395], ["Ga", 0.3333, 1.0, 0.4395], ["Ga", 0.1667, 0.1667, 0.4395], ["Ga", 0.3333, 0.5, 0.4395], ["Ga", 0.5, 0.8333, 0.4395], ["Ga", 0.5, 0.3333, 0.4395], ["Ga", 0.6667, 0.6667, 0.4395], ["Ga", 0.8333, 1.0, 0.4395], ["Ga", 0.6667, 0.1667, 0.4395], ["Ga", 0.8333, 0.5, 0.4395], ["Ga", 0.0, 0.8333, 0.4395], ["Ga", 1.0, 0.3333, 0.4395], ["N", 0.0, 0.5, 0.4256], ["N", 0.1667, 0.8333, 0.4256], ["N", 0.0, 0.0, 0.4256], ["N", 0.1667, 0.3333, 0.4256], ["N", 0.3333, 0.6667, 0.4256], ["N", 0.3333, 0.1667, 0.4256], ["N", 0.5, 0.5, 0.4256], ["N", 0.6667, 0.8333, 0.4256], ["N", 0.5, 0.0, 0.4256], ["N", 0.6667, 0.3333, 0.4256], ["N", 0.8333, 0.6667, 0.4256], ["N", 0.8333, 0.1667, 0.4256], ["Ga", 0.0, 0.5, 0.3831], ["Ga", 0.1667, 0.8333, 0.3831], ["Ga", 0.0, 0.0, 0.3831], ["Ga", 0.1667, 0.3333, 0.3831], ["Ga", 0.3333, 0.6667, 0.3831], ["Ga", 0.3333, 0.1667, 0.3831], ["Ga", 0.5, 0.5, 0.3831], ["Ga", 0.6667, 0.8333, 0.3831], ["Ga", 0.5, 0.0, 0.3831], ["Ga", 0.6667, 0.3333, 0.3831], ["Ga", 0.8333, 0.6667, 0.3831], ["Ga", 0.8333, 0.1667, 0.3831], ["N", 0.1667, 0.6667, 0.3693], ["N", 0.3333, 1.0, 0.3693], ["N", 0.1667, 0.1667, 0.3693], ["N", 0.3333, 0.5, 0.3693], ["N", 0.5, 0.8333, 0.3693], ["N", 0.5, 0.3333, 0.3693], ["N", 0.6667, 0.6667, 0.3693], ["N", 0.8333, 1.0, 0.3693], ["N", 0.6667, 0.1667, 0.3693], ["N", 0.8333, 0.5, 0.3693], ["N", 0.0, 0.8333, 0.3693], ["N", 1.0, 0.3333, 0.3693], ["H", 0.3333, 1.0, 0.3471], ["H", 0.1667, 0.1667, 0.3471], ["H", 0.3333, 0.5, 0.3471], ["H", 0.5, 0.8333, 0.3471], ["H", 0.6667, 0.6667, 0.3471], ["H", 0.6667, 0.1667, 0.3471], ["H", 0.8333, 0.5, 0.3471], ["H", 0.0, 0.8333, 0.3471], ["H", 1.0, 0.3333, 0.3471], ["Ga", 0.0012, 0.4978, 0.9987], ["Ga", 0.1673, 0.8281, 0.9988], ["Ga", 0.005, 0.0016, 0.0005], ["Ga", 0.1738, 0.3307, 0.0001], ["Ga", 0.3353, 0.6644, 0.9996], ["Ga", 0.3403, 0.167, 0.0002], ["Ga", 0.508, 0.5016, 0.0019], ["Ga", 0.6689, 0.8321, 0.0028], ["Ga", 0.5023, 0.9965, 0.999], ["Ga", 0.6699, 0.3306, 0.9991], ["Ga", 0.8365, 0.6676, 0.0021], ["Ga", 0.8358, 0.1641, 0.9997], ["N", 0.1676, 0.6621, 0.0135], ["N", 0.3352, 0.9964, 0.0126], ["N", 0.1744, 0.1666, 0.0147], ["N", 0.3376, 0.5003, 0.0142], ["N", 0.4998, 0.8311, 0.0141], ["N", 0.5053, 0.3324, 0.014], ["N", 0.6723, 0.6683, 0.0158], ["N", 0.8378, 0.0007, 0.0145], ["N", 0.6679, 0.1627, 0.0137], ["N", 0.8353, 0.4981, 0.0136], ["N", 0.0057, 0.8343, 0.014], ["N", 0.0045, 0.3321, 0.0125], ["Ga", 0.1666, 0.6659, 0.0558], ["Ga", 0.3334, 0.9992, 0.0556], ["Ga", 0.168, 0.167, 0.0565], ["Ga", 0.3336, 0.5003, 0.0562], ["Ga", 0.4992, 0.8331, 0.0563], ["Ga", 0.5007, 0.3329, 0.0562], ["Ga", 0.6674, 0.6669, 0.0573], ["Ga", 0.8345, 0.0008, 0.0565], ["Ga", 0.6665, 0.1659, 0.0559], ["Ga", 0.8334, 0.4992, 0.056], ["Ga", 0.0014, 0.834, 0.0562], ["Ga", 0.0007, 0.3334, 0.0555], ["N", 0.0, 0.5, 0.0702], ["N", 0.1667, 0.8333, 0.0702], ["N", 0.0, 0.0, 0.0702], ["N", 0.1667, 0.3333, 0.0702], ["N", 0.3333, 0.6667, 0.0702], ["N", 0.3333, 0.1667, 0.0702], ["N", 0.5, 0.5, 0.0702], ["N", 0.6667, 0.8333, 0.0702], ["N", 0.5, 0.0, 0.0702], ["N", 0.6667, 0.3333, 0.0702], ["N", 0.8333, 0.6667, 0.0702], ["N", 0.8333, 0.1667, 0.0702], ["Ga", 0.0, 0.5, 0.1126], ["Ga", 0.1667, 0.8333, 0.1126], ["Ga", 0.0, 0.0, 0.1126], ["Ga", 0.1667, 0.3333, 0.1126], ["Ga", 0.3333, 0.6667, 0.1126], ["Ga", 0.3333, 0.1667, 0.1126], ["Ga", 0.5, 0.5, 0.1126], ["Ga", 0.6667, 0.8333, 0.1126], ["Ga", 0.5, 0.0, 0.1126], ["Ga", 0.6667, 0.3333, 0.1126], ["Ga", 0.8333, 0.6667, 0.1126], ["Ga", 0.8333, 0.1667, 0.1126], ["N", 0.1667, 0.6667, 0.1265], ["N", 0.3333, 1.0, 0.1265], ["N", 0.1667, 0.1667, 0.1265], ["N", 0.3333, 0.5, 0.1265], ["N", 0.5, 0.8333, 0.1265], ["N", 0.5, 0.3333, 0.1265], ["N", 0.6667, 0.6667, 0.1265], ["N", 0.8333, 1.0, 0.1265], ["N", 0.6667, 0.1667, 0.1265], ["N", 0.8333, 0.5, 0.1265], ["N", 0.0, 0.8333, 0.1265], ["N", 1.0, 0.3333, 0.1265], ["Ga", 0.1667, 0.6667, 0.169], ["Ga", 0.3333, 1.0, 0.169], ["Ga", 0.1667, 0.1667, 0.169], ["Ga", 0.3333, 0.5, 0.169], ["Ga", 0.5, 0.8333, 0.169], ["Ga", 0.5, 0.3333, 0.169], ["Ga", 0.6667, 0.6667, 0.169], ["Ga", 0.8333, 1.0, 0.169], ["Ga", 0.6667, 0.1667, 0.169], ["Ga", 0.8333, 0.5, 0.169], ["Ga", 0.0, 0.8333, 0.169], ["Ga", 1.0, 0.3333, 0.169], ["N", 0.0, 0.5, 0.1828], ["N", 0.1667, 0.8333, 0.1828], ["N", 0.0, 0.0, 0.1828], ["N", 0.1667, 0.3333, 0.1828], ["N", 0.3333, 0.6667, 0.1828], ["N", 0.3333, 0.1667, 0.1828], ["N", 0.5, 0.5, 0.1828], ["N", 0.6667, 0.8333, 0.1828], ["N", 0.5, 0.0, 0.1828], ["N", 0.6667, 0.3333, 0.1828], ["N", 0.8333, 0.6667, 0.1828], ["N", 0.8333, 0.1667, 0.1828], ["Ga", 0.0, 0.5, 0.2253], ["Ga", 0.1667, 0.8333, 0.2253], ["Ga", 0.0, 0.0, 0.2253], ["Ga", 0.1667, 0.3333, 0.2253], ["Ga", 0.3333, 0.6667, 0.2253], ["Ga", 0.3333, 0.1667, 0.2253], ["Ga", 0.5, 0.5, 0.2253], ["Ga", 0.6667, 0.8333, 0.2253], ["Ga", 0.5, 0.0, 0.2253], ["Ga", 0.6667, 0.3333, 0.2253], ["Ga", 0.8333, 0.6667, 0.2253], ["Ga", 0.8333, 0.1667, 0.2253], ["N", 0.1667, 0.6667, 0.2392], ["N", 0.3333, 1.0, 0.2392], ["N", 0.1667, 0.1667, 0.2392], ["N", 0.3333, 0.5, 0.2392], ["N", 0.5, 0.8333, 0.2392], ["N", 0.5, 0.3333, 0.2392], ["N", 0.6667, 0.6667, 0.2392], ["N", 0.8333, 1.0, 0.2392], ["N", 0.6667, 0.1667, 0.2392], ["N", 0.8333, 0.5, 0.2392], ["N", 0.0, 0.8333, 0.2392], ["N", 1.0, 0.3333, 0.2392], ["H", 0.3333, 1.0, 0.2613], ["H", 0.1667, 0.1667, 0.2613], ["H", 0.3333, 0.5, 0.2613], ["H", 0.5, 0.8333, 0.2613], ["H", 0.6667, 0.6667, 0.2613], ["H", 0.6667, 0.1667, 0.2613], ["H", 0.8333, 0.5, 0.2613], ["H", 0.0, 0.8333, 0.2613], ["H", 1.0, 0.3333, 0.2613], ["Hf", 0.1646, 0.3762, 0.8882], ["Ti", 0.1319, 0.9961, 0.7649], ["N", 0.4051, 0.2766, 0.8187], ["N", 0.6446, 0.6836, 0.6921], ["Hf", 0.5256, 0.1885, 0.9295], ["Ti", 0.4859, 0.7808, 0.7651], ["O", 0.9833, 0.3133, 0.9105], ["N", 0.5237, 0.4065, 0.7508], ["O", 0.5328, 0.5298, 0.963], ["Hf", 0.6381, 0.3366, 0.7246], ["N", 0.2877, 0.3183, 0.9078], ["Ti", 0.7256, 0.5164, 0.8884], ["O", 0.2795, 0.1424, 0.7492], ["N", 0.8319, 0.6987, 0.9068], ["N", 0.8128, 0.149, 0.6516], ["O", 0.3346, 0.0091, 0.6951], ["O", 0.9885, 0.6969, 0.7991], ["O", 0.4982, 0.9766, 0.9579], ["Ti", 0.7129, 0.8907, 0.8194], ["O", 0.6585, 0.264, 0.7617], ["Hf", 0.9762, 0.6732, 0.7201], ["O", 0.9598, 0.8231, 0.8524], ["O", 0.5444, 0.879, 0.8039], ["O", 0.6666, 0.306, 0.9598], ["O", 0.7521, 0.7636, 0.8037], ["N", 0.157, 0.6618, 0.6981], ["O", 0.7881, 0.5039, 0.7038], ["O", 0.3294, 0.1446, 0.6479], ["O", 0.1205, 0.2881, 0.8033], ["Hf", 0.3205, 0.8092, 0.9301], ["O", 0.1367, 0.8364, 0.746], ["O", 0.8135, 0.5207, 0.8567], ["O", 0.9966, 0.5107, 0.6457], ["N", 0.3108, 0.6999, 0.7478], ["Hf", 0.3365, 0.8361, 0.7121], ["O", 0.4576, 0.6012, 0.7845], ["N", 0.2785, 0.1093, 0.8591], ["O", 0.1441, 0.7441, 0.905], ["O", 0.1603, 0.7917, 0.9592], ["Ti", 0.4665, 0.6417, 0.68], ["O", 0.7863, 0.9066, 0.916], ["O", 0.8232, 0.6967, 0.7436], ["Hf", 0.5387, 0.7143, 0.8786], ["O", 0.8378, 0.4647, 0.9134], ["O", 0.556, 0.3274, 0.8978], ["Hf", 0.1906, 0.1433, 0.9372], ["O", 0.3145, 0.8877, 0.8537], ["O", 0.5053, 0.8445, 0.9082], ["O", 0.8103, 0.019, 0.6994], ["O", 0.1676, 0.3371, 0.7481], ["Ti", 0.4731, 0.1591, 0.6704], ["Hf", 0.9131, 0.9221, 0.8805], ["Hf", 0.1475, 0.706, 0.7798], ["O", 0.167, 0.1747, 0.6971], ["O", 0.8451, 0.6866, 0.962], ["Hf", 0.1407, 0.9847, 0.673], ["O", 0.3351, 0.6564, 0.9587], ["O", 0.0469, 0.3779, 0.6962], ["O", 0.819, 0.0649, 0.8014], ["O", 0.4821, 0.3111, 0.6965], ["Ti", 0.8572, 0.3214, 0.9335], ["N", 0.7149, 0.8675, 0.8584], ["O", 0.8224, 0.1603, 0.9595], ["Hf", 0.6728, 0.9855, 0.9347], ["O", 0.9784, 0.8423, 0.7001], ["N", 0.6802, 0.4963, 0.8002], ["Ti", 0.338, 0.0733, 0.8221], ["O", 0.974, 0.4891, 0.9583], ["O", 0.9826, 0.0241, 0.7548], ["O", 0.5371, 0.963, 0.7506], ["O", 0.6205, 0.3341, 0.6486], ["O", 0.3043, 0.8851, 0.7978], ["N", 0.2621, 0.374, 0.8505], ["Hf", 0.2985, 0.4952, 0.8137], ["Hf", 0.6611, 0.1006, 0.7801], ["O", 0.2933, 0.5673, 0.9025], ["Ti", 0.725, 0.7262, 0.9372], ["Hf", 0.4147, 0.3295, 0.8663], ["Hf", 0.37, 0.5052, 0.9391], ["O", 0.0184, 0.1145, 0.8598], ["O", 0.1313, 0.3468, 0.6476], ["Hf", 0.3181, 0.3093, 0.7254], ["O", 0.8125, 0.6477, 0.6455], ["N", 0.2124, 0.6176, 0.811], ["Hf", 0.6655, 0.5246, 0.6695], ["O", 0.6863, 0.1622, 0.9153], ["O", 0.3427, 0.5089, 0.7059], ["Ti", 0.3529, 0.7939, 0.8268], ["O", 0.5587, 0.6306, 0.9166], ["O", 0.018, 0.5496, 0.7491], ["N", 0.1617, 0.04, 0.8041], ["O", 0.3153, 0.6336, 0.6497], ["Ti", 0.6792, 0.057, 0.678], ["O", 0.5386, 0.14, 0.8071], ["O", 0.5231, 0.036, 0.6502], ["Ti", 0.9899, 0.1813, 0.7727], ["Hf", 0.8424, 0.6606, 0.8256], ["Ti", 0.5504, 0.322, 0.79], ["Hf", 0.795, 0.8383, 0.7168], ["Ti", 0.1311, 0.5207, 0.6667], ["O", 0.2154, 0.3315, 0.961], ["Hf", 0.155, 0.5006, 0.73], ["O", 0.4878, 0.825, 0.6903], ["O", 0.3589, 0.1682, 0.9591], ["O", 0.6422, 0.7869, 0.7483], ["Ti", 0.2252, 0.9442, 0.8845], ["O", 0.5767, 0.5416, 0.8668], ["O", 0.4994, 0.5288, 0.6489], ["Hf", 0.9729, 0.6552, 0.9327], ["O", 0.0956, 0.9913, 0.9052], ["O", 0.8669, 0.2175, 0.7587], ["N", 0.0161, 0.0352, 0.6496], ["O", 0.1506, 0.8517, 0.6473], ["Hf", 0.0042, 0.1815, 0.6742], ["O", 0.6732, 0.8394, 0.9631], ["O", 0.6312, 0.1774, 0.6981], ["N", 0.3567, 0.0049, 0.9121], ["Hf", 0.6419, 0.6065, 0.7692], ["O", 0.0324, 0.0315, 0.9619], ["O", 0.4205, 0.6712, 0.8431], ["Ti", 0.1549, 0.1752, 0.8321]]}, "definitions": "The barrier for holes is the channel's valence edge less the insulator's, and that for electrons is the insulator's conduction edge less the channel's. By our own rule, the glass's valence edge passes over one filled level for every 20 anions, which in oxides usually puts it 0.2 to 0.7 eV under the highest, and with nitrogen can put it further. Its conduction edge passes over up to as many empty levels that are spread over fewer than ten atoms.", "run_times": ["r²SCAN and HSE06 on the channel's crystal (4 atoms): 11 s on 16 vCPUs (Intel Xeon).", "melt, quench and vibrations of the glass with PET-MAD, 6 runs (104 atoms): 2,170 to 2,314 s each on 4 vCPUs (AMD EPYC).", "r²SCAN relaxation of the glass in the DFT code, 6 runs (104 atoms): 270 to 651 s each on 16 vCPUs (AMD EPYC, Intel Xeon).", "levels of the glass in the DFT code, once with HSE06 and twice with dielectric-dependent PBE0, 6 runs (104 atoms): 491 to 787 s each on 16 vCPUs (AMD EPYC).", "melt and quench of the insulator on the channel with PET-MAD, 10 runs (289 atoms): 822 to 1,958 s each on 16 vCPUs (AMD EPYC, Intel Xeon).", "r²SCAN relaxation of the stack in the DFT code, 10 runs (379 atoms): 500 to 854 s each on 16 vCPUs (AMD EPYC, Intel Xeon)."]}